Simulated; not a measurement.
{"material": "amorphous Zr₇₈Si₂₂", "family": "amorphous metals", "design": {"base": "Zr", "second": "Si", "second_percent": 22, "third": null, "third_percent": 0, "fourth": null, "fourth_percent": 0}, "nominal_atomic_percent": {"Si": 22.0, "Zr": 78.0}, "method": "One cell of this glass, which learned potentials quenched from the melt and DFT then relaxed. One cell's values scatter about the glass's. So fast a quench leaves more disorder than a real glass has, and the composition may really crystallise or unmix. VASP then calculated the cells in r²SCAN at one k-point, without spin. A cell counts as relaxed if no force is over 0.15 eV/Å. For the moduli, our DFT code relaxed the atoms of this cell further, to a tolerance of 0.01 eV/Å, in r²SCAN at one k-point, at VASP's volume and with spin treated as in VASP. No atom moved by more than 0.04 Å. Our DFT code then relaxed the atoms again under each of six strains, at ±1%. A cell gives no moduli if an atom then moves by over 0.15 Å. One k-point is coarse for a metal, so a finer mesh could move the moduli either way. The moduli are Voigt's averages, an upper bound. Neighbours are counted within the mean of their solid-angle shells, and their means are over the atoms. The mean bond length is over all those pairs. The check against measurements used each kind of bond's median instead, and not this mean. The formation energy is from the elements' crystals and molecules, whose runs had their own cutoff and k-meshes, with no correction.", "check_against_measurements": {"summary": "Against measurements on amorphous metals, this method's mean error, and its root-mean-square error in a change, were: density 3% high and 9% (31 cases); Young's modulus 9% low and 17% (58 cases, and 2 with no value). Over amorphous materials of all sorts, they were 1% high and 2% for 50 bond lengths, and 1% high and 13% for 53 coordination numbers. No formation energy or thermal conductivity was compared. Magnetisations were compared almost only for alloys rich in Fe, Co and Ni. The spins start parallel, so a dilute alloy can keep a moment here and really be no ferromagnet, as Co₄₅Y₅₅ did, with 0.12 T. Moduli for which DFT relaxed the atoms under strain, as here, weren't compared with measurements. In those that were, a learned potential proposed how the atoms shift, which relaxes them less fully, and so gives stiffer values. So this record's method is probably further below measured moduli, on average, than that comparison shows.", "properties": {"density": {"bar": "missed, with an error in a change of 9%, against a bar of 5.5% and 80% for predicting no change", "least_change_taken_as_resolved": "10%"}, "Young's modulus": {"bar": "unchecked", "least_change_taken_as_resolved": "22%"}}}, "atoms_in_the_cell": {"Si": 22, "Zr": 78}, "density_g_per_cm3": 6.083, "youngs_modulus_gpa": 85.785, "mean_coordination": 12.12, "mean_bond_length_angstrom": 3.144, "formation_energy_ev_per_atom": -0.346, "bulk_modulus_gpa": 105.079, "shear_modulus_gpa": 31.448, "failures": [], "structure_from_the_learned_potential": {"cubic_cell_side_angstrom": 12.83, "positions_angstrom": {"Si": [[1.772, 5.522, 6.825], [11.195, 9.618, 12.505], [9.205, 0.324, 2.988], [9.222, 6.95, 2.34], [11.652, 12.113, 5.918], [5.513, 9.505, 6.024], [1.239, 2.235, 2.448], [0.937, 2.942, 11.423], [2.117, 11.094, 9.942], [4.997, 1.05, 11.486], [7.573, 1.833, 7.468], [4.448, 0.698, 6.016], [4.167, 4.907, 0.227], [7.718, 10.923, 9.525], [6.898, 6.79, 8.851], [12.526, 11.138, 3.436], [0.453, 6.947, 1.635], [2.22, 9.138, 8.692], [10.946, 3.018, 5.332], [10.639, 9.401, 7.217], [4.819, 5.915, 2.389], [8.839, 2.911, 11.192]], "Zr": [[6.389, 11.369, 12.212], [8.888, 2.955, 3.365], [4.994, 8.703, 8.581], [12.421, 1.496, 7.169], [5.783, 3.259, 5.84], [10.356, 1.749, 0.663], [4.952, 11.639, 9.757], [2.725, 2.682, 7.016], [7.985, 9.189, 7.412], [9.417, 11.75, 11.583], [7.212, 11.295, 2.421], [9.991, 3.21, 8.494], [8.75, 9.193, 0.698], [10.956, 6.887, 0.04], [0.581, 3.925, 8.908], [4.971, 0.425, 1.499], [10.81, 11.644, 1.45], [6.224, 3.465, 11.937], [5.931, 8.797, 1.069], [12.433, 11.588, 11.046], [11.314, 1.347, 10.242], [0.745, 6.677, 4.481], [2.992, 2.421, 0.355], [10.223, 9.138, 9.965], [1.559, 12.626, 5.372], [1.797, 9.2, 3.342], [0.525, 8.719, 10.853], [12.819, 7.723, 7.802], [3.775, 10.362, 1.49], [9.76, 10.787, 4.594], [7.031, 4.014, 8.948], [2.391, 6.596, 9.45], [5.125, 6.316, 10.887], [7.219, 5.64, 3.696], [0.131, 0.906, 0.224], [6.655, 0.908, 4.101], [9.35, 0.908, 5.723], [11.272, 4.075, 11.38], [4.982, 1.545, 8.641], [9.066, 4.421, 0.86], [4.421, 11.386, 4.305], [3.152, 7.493, 0.838], [5.69, 3.402, 2.229], [6.376, 6.785, 6.173], [3.543, 2.055, 3.856], [2.856, 12.217, 12.211], [11.343, 8.705, 2.648], [9.506, 6.557, 8.139], [9.914, 7.513, 5.227], [9.89, 11.979, 8.223], [0.828, 3.582, 4.837], [3.76, 5.199, 4.848], [8.634, 4.253, 6.126], [7.521, 8.79, 3.958], [12.747, 9.478, 5.519], [1.791, 0.929, 9.618], [11.723, 5.246, 6.55], [12.477, 3.95, 1.208], [2.932, 8.117, 6.316], [7.586, 0.82, 10.014], [3.471, 3.631, 10.345], [6.869, 6.23, 0.647], [2.286, 4.873, 2.313], [3.39, 11.329, 7.343], [8.571, 5.783, 10.963], [4.417, 5.325, 7.899], [6.622, 11.996, 6.977], [0.839, 9.952, 0.728], [11.072, 5.233, 3.471], [4.614, 8.148, 3.759], [11.821, 6.334, 10.003], [7.679, 1.104, 0.6], [1.87, 12.452, 2.341], [0.149, 11.028, 8.119], [3.722, 9.197, 11.267], [7.143, 8.631, 10.905], [1.45, 5.586, 12.101], [11.835, 1.042, 3.612]]}}, "structure_relaxed_by_dft": {"cubic_cell_side_angstrom": 12.828, "positions_angstrom": {"Si": [[1.779, 5.561, 6.788], [11.155, 9.641, 12.527], [9.217, 0.321, 2.995], [9.239, 6.903, 2.398], [11.653, 12.159, 5.935], [5.569, 9.504, 5.961], [1.182, 2.272, 2.448], [0.971, 2.923, 11.424], [2.097, 11.097, 9.938], [5.028, 1.081, 11.519], [7.604, 1.823, 7.556], [4.428, 0.651, 5.956], [4.141, 4.889, 0.246], [7.679, 10.967, 9.462], [6.9, 6.768, 8.852], [12.554, 11.134, 3.358], [0.477, 7.064, 1.559], [2.226, 9.126, 8.673], [10.909, 2.999, 5.4], [10.629, 9.422, 7.209], [4.784, 5.903, 2.418], [8.794, 2.963, 11.246]], "Zr": [[6.331, 11.341, 12.166], [8.834, 2.938, 3.443], [5.023, 8.715, 8.534], [12.45, 1.507, 7.201], [5.858, 3.117, 5.808], [10.352, 1.82, 0.696], [4.903, 11.725, 9.768], [2.773, 2.673, 7.012], [7.978, 9.159, 7.395], [9.386, 11.697, 11.541], [7.262, 11.256, 2.335], [10.001, 3.215, 8.541], [8.711, 9.057, 0.662], [10.947, 6.877, 0.045], [0.618, 3.9, 8.906], [4.971, 0.387, 1.51], [10.815, 11.695, 1.423], [6.213, 3.462, 11.993], [5.935, 8.766, 0.978], [12.413, 11.573, 11.001], [11.306, 1.352, 10.326], [0.688, 6.705, 4.451], [2.979, 2.435, 0.416], [10.288, 9.075, 9.969], [1.559, 12.59, 5.36], [1.806, 9.247, 3.317], [0.585, 8.699, 10.903], [12.824, 7.749, 7.814], [3.788, 10.355, 1.424], [9.789, 10.781, 4.623], [7.044, 3.991, 9.042], [2.418, 6.586, 9.421], [5.139, 6.283, 10.87], [7.207, 5.662, 3.706], [0.083, 0.96, 0.245], [6.622, 0.879, 3.945], [9.268, 0.899, 5.746], [11.261, 4.042, 11.352], [4.988, 1.507, 8.603], [9.055, 4.433, 0.913], [4.428, 11.322, 4.248], [3.166, 7.489, 0.807], [5.668, 3.387, 2.291], [6.394, 6.817, 6.179], [3.479, 2.09, 3.855], [2.804, 12.321, 12.187], [11.28, 8.755, 2.615], [9.567, 6.536, 8.216], [9.991, 7.538, 5.275], [9.922, 11.994, 8.246], [0.808, 3.582, 4.896], [3.777, 5.151, 4.878], [8.598, 4.293, 6.228], [7.561, 8.766, 3.922], [12.728, 9.502, 5.476], [1.816, 0.93, 9.559], [11.711, 5.25, 6.587], [12.451, 4.033, 1.189], [2.919, 8.134, 6.298], [7.611, 0.819, 10.07], [3.483, 3.562, 10.369], [6.842, 6.208, 0.647], [2.246, 4.882, 2.355], [3.372, 11.345, 7.345], [8.591, 5.844, 11.009], [4.467, 5.307, 7.898], [6.607, 12.033, 6.964], [0.807, 10.027, 0.735], [11.035, 5.138, 3.53], [4.619, 8.163, 3.727], [11.862, 6.332, 10.037], [7.706, 1.046, 0.615], [1.868, 12.479, 2.288], [0.153, 10.988, 8.069], [3.756, 9.197, 11.209], [7.165, 8.659, 10.824], [1.463, 5.552, 12.085], [11.837, 1.047, 3.629]]}}, "run_times": ["melt and quench on the learned potential PET-MAD-S 1.6, 6 runs (100 atoms): 4,523 to 4,773 s each on 4 vCPUs (Intel Xeon).", "tight r²SCAN relaxation in our DFT code, 6 runs (100 atoms): 21 to 57 s each on 16 vCPUs (AMD EPYC).", "r²SCAN relaxations in our DFT code at a strain of each sign, 29 runs (100 atoms): 41 to 96 s each on 16 vCPUs (AMD EPYC, Intel Xeon)."]}